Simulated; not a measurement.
{"formula": "KGe2Cl5", "space_group": "I4/mcm", "property": "relaxed structure and formation energy", "method": {"name": "r²SCAN+rVV10", "program": "dft"}, "notes": ["A learned potential took the relaxation's first steps, and DFT finished it. No distortion of lower symmetry was looked for, except any that an order of spins or orbitals brings, so the crystal may be unstable against one.", "The hull is built from a list of measured and predicted phases of these elements, in the same method. Most of those were relaxed by a learned potential and then loosely by DFT, which in a few left the potential's cell as it was.", "A label such as Cl1 counts that element's sites, in the structure's order.", "The formation energy is relative to bcc K, diamond Ge and Cl₂ molecules.", "Our list of phases has no other structure of this formula, so none was compared.", "The gap of a halide in r²SCAN+rVV10 is typically 25 to 35% too narrow, by our tests."], "structure": {"cell": {"a": 7.831, "c": 13.261}, "sites": [["K", "4a", 0, 0, 0.25], ["Ge", "8h", 0.2028, 0.7028, 0], ["Cl", "4c", 0, 0, 0], ["Cl", "16l", 0.1609, 0.6609, 0.3658]], "relaxed_in": "r²SCAN+rVV10", "before_relaxation": {"source": "a calculated one from the Open Quantum Materials Database", "space_group": "I4/mcm", "cell": {"a": 7.929, "c": 13.878}, "sites": [["K", "4a", 0, 0, 0.25], ["Ge", "8h", 0.1998, 0.6998, 0], ["Cl", "4c", 0, 0, 0], ["Cl", "16l", 0.1647, 0.6647, 0.3697]]}}, "values": {"formation_energy_eV_per_atom": -1.318, "energy_above_hull_meV_per_atom": 8, "cohesive_energy_eV_per_atom": 3.27, "band_gap_eV": 2.81, "gap_is_direct": false, "least_direct_gap_eV": 2.96, "density_g_per_cm3": 2.95, "volume_Å3_per_atom": 25.41, "magnetic_order": "none", "dimensions_of_bonding": 3, "is_polar": false, "nearest_neighbours_Å": {"Ge–Cl": 2.33, "K–Cl": 3.32}, "neighbours": {"K": "10 Cl at 3.32 Å", "Ge": "4 Cl (2 at 2.33 and 2 at 2.82 Å, the nearest two 99° apart) [GeCl₄, all to one side, with angles of 83, 99 and 159°; 4 more Cl at 3.37 Å]", "Cl1": "4 Ge at 2.82 Å and 2 K at 3.32 Å", "Cl2": "1 Ge at 2.33 Å and 2 K at 3.32 Å"}, "shortest_distances_of_other_pairs_Å": {"Ge–Ge": 3.98}, "lowest_mixture_of_other_formulas": [{"formula": "KGeCl3", "space_group": "P2_1/m", "share_of_atoms": 0.625, "formation_energy_eV_per_atom": -1.544, "structure_is_by_analogy": true}, {"formula": "GeCl4", "space_group": "P2_1/c", "share_of_atoms": 0.312, "formation_energy_eV_per_atom": -1.155, "structure_is_from": "the Materials Project"}, {"formula": "Ge", "share_of_atoms": 0.062}], "energy_above_that_mixture_meV_per_atom": 8}, "notes_on_the_results": {"notes": ["Through its 4 Cl, Ge shares corners with 6 Ge (Ge–Cl–Ge 90 to 180°). That count leaves out K.", "The relaxed crystal is itself among the listed phases, one built by analogy with a form of KSn₂Cl₅.", "No moments survive from a start with parallel spins.", "The band gap is indirect, from a point near k = (0.29, 0.29, 1) to Γ. The least direct gap lies at the zone-boundary point k = (0, 0, 1). Here k is in the reciprocal axes of the conventional cell."], "on_the_method": {"known_error": "On compounds with a large volume per atom in our tests, it missed measured formation enthalpies by 0.06 eV per atom and volumes by 1.7% on average. Its competing phases and elements may have used any of our builds. Put on one zero, their energies agreed within 0.13 meV per atom in nine of ten, but about one magnetic run in fifty ended in another state."}}, "run_times": {"relaxation_and_ground_state": ["The learned potential PET-MAD, first guess at the structure, which DFT may not use (16 atoms): 10 s on 4 vCPUs (AMD EPYC).", "r²SCAN+rVV10 single point, 2 runs (16 atoms): 9 s (5×5×5 k-mesh) and 15 s (3×3×3 k-mesh, spin-polarised) on 4 vCPUs.", "r²SCAN+rVV10 relaxation (16 atoms, 3×3×3 k-mesh, 7 steps): 8 s on 16 vCPUs (Intel Xeon).", "r²SCAN+rVV10 single point with band energies (16 atoms, 3×3×3 k-mesh, bands at 22 k-points): 7 s on 16 vCPUs (Intel Xeon).", "r²SCAN+rVV10 single point with band energies (16 atoms, 3×3×3 k-mesh, bands at 18 k-points): 17 s on 4 vCPUs (Intel Xeon).", "Together these used 7.4 vCPU-minutes."]}}